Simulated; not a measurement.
{"formula": "TeI4", "space_group": "I4_1/amd", "property": "relaxed structure and ground state", "method": {"name": "LDA", "program": "dft", "in_general": "The crystal is relaxed with density functional theory in a plane-wave PAW code, using LDA, the local density approximation, with spin. DFT starts from a learned potential's guess (PET-MAD or PET-OMat) where that lies near the starting structure, and from the starting structure too where the guess goes far. A few collinear magnetic orders are tried wherever a moment survives, and the relaxation keeps the starting symmetry unless such an order lowers it. All this is at 0 K, for perfectly ordered crystals, without zero-point energy, spin–orbit coupling, a Hubbard U or long-range dispersion forces.", "caveats": ["Spin–orbit coupling, which is left out, may narrow this gap. In our tests on 207 iodides, pooled over methods from PBE and r²SCAN to hybrids and G₀W₀, it took 0.2 eV off the gap in the median, and up to 0.5.", "Its PAW files were made for PBE, and in tests two programs' LDA formation energies typically differed by 0.01 eV per atom, and by 0.02 in oxides."]}, "values": {"volume_Å3_per_atom": 38.15, "density_g_per_cm3": 5.53, "formation_energy_eV_per_atom": -0.077, "band_gap_eV": 1.22, "least_direct_gap_eV": 1.25, "magnetic_order": "none"}, "structure": {"origin_choice": 2, "cell": {"a": 16.377, "c": 11.379}, "sites": [["Te", "16h", 0, 0.11, 0.228], ["I", "16h", 0, 0.1176, 0.5076], ["I", "16h", 0, 0.1269, -0.0133], ["I", "32i", 0.1278, -0.0018, 0.2389]], "relaxed_in": "LDA", "starting_structure": "a calculated one from the Materials Project", "before_relaxation": {"space_group": "I4_1/amd", "origin_choice": 2, "cell": {"a": 17.337, "c": 12.095}, "sites": [["Te", "16h", 0, 0.1116, 0.23], ["I", "16h", 0, 0.124, 0.5014], ["I", "16h", 0, 0.1259, 0.0015], ["I", "32i", 0.1201, 0.0045, 0.2399]]}}, "notes_on_the_results": {"notes": ["Relaxed TeI₄: space group I4_1/amd, 40 atoms in the primitive cell, 38.15 Å³ per atom, 5.53 g/cm³", "Neighbours: Te has 6 I (3 at 2.76 to 2.78 and 3 at 3.16 to 3.18 Å). I1 has 3 Te (2 at 3.16 and 1 at 3.18 Å). I2 has 1 Te at 2.76 Å. I3 has 1 Te at 2.78 Å.", "The strongest bonds, judged by their lengths, form separate Te₄I₁₆ groups, and the shortest contact between those is I–I at 3.81 Å.", "Formation energy: −0.077 eV per atom, from trigonal Te (space group P3_121) and solid I₂ (space group Cmce).", "Magnetism: no moments survive from a start with parallel spins.", "Band gap (LDA): 1.22 eV, indirect, from Γ to a point near k = (1, 0, 0.11). The least direct gap is 1.25 eV, at a point near k = (1, 0, 0.07). Spin–orbit coupling, which is left out, may narrow this gap. In our tests on 207 iodides, pooled over methods from PBE and r²SCAN to hybrids and G₀W₀, it took 0.2 eV off the gap in the median, and up to 0.5. Here k is in the reciprocal axes of the conventional cell."]}, "run_times": {"this_calculation": ["The learned potential PET-MAD, first guess at the structure, which DFT may not use (40 atoms): 12 s on 4 vCPUs (AMD EPYC).", "LDA single point (40 atoms, 2×2×2 k-mesh, spin-polarised): 57 s on 4 vCPUs (AMD EPYC).", "LDA relaxation, 2 runs (40 atoms): 34 s (45 k-points, 3 steps) and 40 s (2×2×2 k-mesh, 7 steps) on 16 vCPUs (AMD EPYC).", "LDA single point with band energies, 4 runs (40 atoms, 2×2×2 k-mesh): from 30 s (bands at 15 k-points) to 77 s (bands at 52 k-points) on 16 vCPUs, summing to 3.5 min.", "Together these used 80 vCPU-minutes."]}}